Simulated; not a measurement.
{"formula": "RhIrP6", "space_group": "C2/m", "property": "band gap", "method": {"name": "HSE06, without phonons or spin–orbit coupling, but for the values that name the coupling", "program": "dft", "known_error": "In our tests on 13 compounds of Ru, Rh or Os without moments, to which it gave under 2.3 eV, HSE06's gap was always wider than the measured one, by 0.35 eV on average."}, "notes": ["HSE06's band edges were sought on its k-mesh, at points where the ground state's bands lie at or near their edges, and where its own levels pointed to a narrower gap. So a place that symmetry doesn't fix is usually taken from those bands, and is only rough.", "The change that spin–orbit coupling makes to the gap is from HSE06 made self-consistent with it.", "Coordinates of k are in the reciprocal axes of the conventional cell."], "caution": "The crystal's structure or ground state is in some doubt; see the notes after the results.", "values": {"band_gap_eV": 0.25, "gap_type": "indirect", "valence_top_at": "Γ", "conduction_bottom_at": "near k = (0.24, 0, −0.3)", "least_direct_gap_eV": 0.51, "least_direct_gap_at": "Γ", "band_gap_with_spin_orbit_eV": 0.28, "least_direct_gap_with_spin_orbit_eV": 0.54}, "structure": {"cell": {"a": 11.368, "b": 8.035, "c": 8.036, "beta": 135.02}, "sites": [["Rh", "4e", 0.25, 0.25, 0], ["Ir", "4f", 0.25, 0.25, 0.5], ["P", "4i", 0.1398, 0, 0.9948], ["P", "4i", 0.139, 0, 0.2846], ["P", "8j", 0.0002, 0.3546, 0.6396], ["P", "8j", 0.1453, 0.3606, 0.1449]], "relaxed_in": "r²SCAN", "starting_structure": "a guess, made by putting other elements into another crystal's structure, and relaxing or resizing it with learned potentials"}, "ground_state": {"method": "r²SCAN", "program": "dft", "energy_above_hull_meV_per_atom": 0, "band_gap_eV": 0.0, "band_gap_with_spin_orbit_eV": 0.0, "magnetic_order": "none"}, "notes_on_the_results": {"notes": ["At their nearest, the two edges' k-points lie 0.24 Å⁻¹ apart.", "The remaining notes are on the crystal's structure and ground state.", "The ground state's bands, in r²SCAN, touch or overlap only slightly, and that functional can close a real gap."]}, "run_times": {"this_property": ["HSE06 single point with band energies, 6 runs (16 atoms): from 19 s (3×3×3 k-mesh, bands at 7 k-points) to 39 s (4×4×4 k-mesh, bands at 7 k-points) on 16 vCPUs (AMD EPYC), summing to 2.8 min.", "HSE06+SOC single point with band energies, 2 runs (16 atoms, 45 k-points): 98 s (bands at 1 k-point) and 2.1 min (bands at 5 k-points) on 32 vCPUs (AMD EPYC).", "Together these used 2.7 vCPU-hours."]}}